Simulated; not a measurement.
{"formula": "Cs3As2Br9", "space_group": "P-3m1", "property": "orbital make-up of the electronic states", "method": {"name": "r²SCAN+rVV10, with Löwdin's projections of the states", "program": "our DFT code", "known_error": "In our tests on 61 crystals, our DFT code and VASP agreed within 0.05 eV on a centre and 1 point on a share nine times in ten, but another choice of orbitals often changes a share by 10 to 60% of itself, and typically moves a centre by 0.1 eV, or by 0.3 for an early metal's d and 0.7 for a metal's p."}, "notes": ["Our DFT code projects the states on free atoms' orbitals, made orthogonal by Löwdin's method, and our own script averages over energy, so counts and shares are approximate.", "A shell's centre is the mean energy of the middle 80% of its filled states, over all its element's atoms, and its marks are the means around their 10% and 90% points. Its count includes its share of the bonds, so a formally empty shell has one too.", "Energies are from the valence-band top, and states are counted down to −17 eV. A shell may have gaps between its marks, so its centre is a mean and needn't be a level. Weight in a distant band can pull a mark far out, and the centre too.", "The shares of the highest filled and the lowest empty state are means over any states that are degenerate with them. Those within 0.3 eV can differ, since a flatter band nearby can outweigh that state.", "The rest of the states lies in shells that aren't named, such as most elements' outer s, or in no orbital, as between the atoms. Most metals' empty p shells aren't projected on, so their neighbours' counts and shares take in part of that weight.", "The empty d shell of Cs isn't projected on, so the other atoms' shares take in part of that weight.", "These states are calculated without spin–orbit coupling, which would split Br 4p and Cs 5p.", "The remaining notes are on the crystal's structure and ground state.", "The gap of a halide in r²SCAN+rVV10 is typically 25 to 35% too narrow, by our tests."], "structure": {"cell": {"a": 7.634, "c": 9.359}, "sites": [["Cs", "1a", 0, 0, 0], ["Cs", "2d", "1/3", "2/3", 0.3245], ["As", "2d", "1/3", "2/3", 0.8114], ["Br", "3e", 0.5, 0, 0], ["Br", "6i", 0.1735, 0.8265, 0.6674]], "relaxed_in": "r²SCAN+rVV10", "starting_structure": "a calculated one from the Open Quantum Materials Database"}, "values": {"filled_shells": {"Cs 5p": {"electrons_per_atom": 6.0, "centre_eV": -7.06, "lower_mark_eV": -7.1, "upper_mark_eV": -7.0}, "As 4s": {"electrons_per_atom": 1.9, "centre_eV": -9.74, "lower_mark_eV": -15.1, "upper_mark_eV": -1.0}, "As 4p": {"electrons_per_atom": 2.4, "centre_eV": null, "lower_mark_eV": null, "upper_mark_eV": -2.8}, "Br 4p": {"electrons_per_atom": 5.4, "centre_eV": -1.85, "lower_mark_eV": -4.1, "upper_mark_eV": -0.8}}, "shares_within_0.3_eV_of_the_valence_band_top_percent": {"Br 4p": 78, "As 4s": 19, "As 4p": 2, "the rest": 1}, "shares_within_0.3_eV_of_the_conduction_band_bottom_percent": {"As 4p": 59, "Br 4p": 29, "As 4s": 1, "the rest": 10}, "shares_of_the_highest_filled_state_percent": {"Br 4p": 78, "As 4s": 22, "the rest": 1}, "shares_of_the_lowest_empty_state_percent": {"As 4p": 58, "Br 4p": 28, "As 4s": 3, "the rest": 11}}, "ground_state": {"method": "r²SCAN+rVV10", "program": "our DFT code", "energy_above_hull_meV_per_atom": 0, "magnetic_order": "none"}, "notes_on_the_results": {"notes": ["Part of As 4p lies far down, among the s bands, which pull its lower mark down to −12.6 eV, and can pull its centre too, which comes out at −4.72 eV, so neither is given as a value.", "The highest energy at which Cs 5p holds most of the states is −6.92 eV, and the next band begins 2.20 eV above that.", "The remaining notes are on the crystal's structure and ground state.", "The crystal's relaxation began in space group P321 with 14 atoms in the primitive cell, and ended within 0.03 Å of the higher symmetry of space group P-3m1."]}, "run_times": {"this_property": ["Our DFT code, r²SCAN+rVV10 single point with density of states (14 atoms, 48 k-points, 486-point k-mesh for the density of states): 34 s on 16 vCPUs (Intel Xeon)."]}}